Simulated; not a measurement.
{"formula": "ScAuGa", "space_group": "Pnma", "property": "orbital make-up of the electronic states", "method": {"name": "r²SCAN, with Löwdin's projections of the states", "program": "our DFT code", "known_error": "In our tests on 61 crystals, our DFT code and VASP agreed within 0.05 eV on a centre and 1 point on a share nine times in ten, but another choice of orbitals often changes a share by 10 to 60% of itself, and typically moves a centre by 0.1 eV, or by 0.3 for an early metal's d and 0.7 for a metal's p."}, "notes": ["Our DFT code projects the states on free atoms' orbitals, made orthogonal by Löwdin's method, and our own script averages over energy, so counts and shares are approximate.", "A shell's centre is the mean energy of the middle 80% of its filled states, over all its element's atoms, and its marks are the means around their 10% and 90% points. Its count includes its share of the bonds, so a formally empty shell has one too.", "Energies are from the Fermi level, and states are counted down to −12 eV, or −17 for Sc 3d, Ga 4s and Ga 4p. A shell may have gaps between its marks, so its centre is a mean and needn't be a level. Weight in a distant band can pull a mark far out, and the centre too.", "Densities of states are of both spins, and are converged to about 5%, except beside narrow peaks and in dips. Those at the Fermi level are averaged over about 0.1 eV, so beside a steep edge they take in its tail.", "The rest of the states lies in shells that aren't named, such as most elements' outer s, or in no orbital, as between the atoms. Most metals' empty p shells aren't projected on, so their neighbours' counts and shares take in part of that weight.", "The d shell of Sc is wide enough to take in part of the neighbours' states, so its weight in the filled states and at the Fermi level can be too high.", "These states are calculated without spin–orbit coupling, which would split Au 5d."], "values": {"filled_shells": {"Sc 3d": {"electrons_per_atom": 1.8, "centre_eV": -2.18, "lower_mark_eV": -6.5, "upper_mark_eV": -0.3}, "Au 5d": {"electrons_per_atom": 9.5, "centre_eV": -5.49, "lower_mark_eV": -6.5, "upper_mark_eV": -4.3}, "Ga 4s": {"electrons_per_atom": 1.3, "centre_eV": -6.95, "lower_mark_eV": -9.2, "upper_mark_eV": -2.5}, "Ga 4p": {"electrons_per_atom": 2.8, "centre_eV": -3.03, "lower_mark_eV": -6.6, "upper_mark_eV": -0.6}}, "states_at_the_fermi_level_per_eV_per_atom": 0.38, "mean_states_per_eV_per_atom_in_ranges_from_the_fermi_level": {"−1.5 to 0 eV": 0.53, "−0.3 to 0 eV": 0.44, "0 to 0.3 eV": 0.36, "0 to 1.5 eV": 0.59}, "shares_at_the_fermi_level_percent": {"Sc 3d": 57, "Ga 4p": 26, "Au 5d": 7, "Ga 4s": 1, "the rest": 9}, "states_at_the_fermi_level_per_eV_per_atom_of_its_element": {"Sc 3d": 0.65, "Au 5d": 0.074, "Ga 4s": 0.013, "Ga 4p": 0.3}}, "structure": {"cell": {"a": 6.666, "b": 4.358, "c": 7.557}, "sites": [["Sc", "4c", 0.0021, 0.25, 0.2178], ["Au", "4c", 0.283, 0.25, 0.9161], ["Ga", "4c", 0.2033, 0.25, 0.5865]], "relaxed_in": "r²SCAN", "starting_structure": "a calculated one from the Alexandria database"}, "ground_state": {"method": "r²SCAN", "program": "our DFT code", "energy_above_hull_meV_per_atom": 0, "magnetic_order": "none"}, "notes_on_the_results": {"notes": ["Within 1.5 eV of the Fermi level the density of states, per eV and atom and averaged over about 0.1 eV, is highest (0.95) at +0.50 eV. Within 1.5 eV of the Fermi level it is lowest (0.35) at +0.15 eV."]}, "run_times": {"this_property": ["Our DFT code, r²SCAN single point with density of states (12 atoms, 240 k-points, 1,350-point k-mesh for the density of states): 65 s on 16 vCPUs (Intel Xeon)."]}}